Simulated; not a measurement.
{"series": "Hf on Zn's site in different crystals", "what_changes": "the host, in order of its band gap", "about": "These values are gathered from the members' own records, and the series may have further members that aren't given here. A pair of members is compared in the methods that have both. The methods disagree on it if two put it in opposite orders, each by more than any stated margin, and it's otherwise too close to tell if one is within that margin. Signs are counted likewise. A percentage is null where the mean size is within the margin. Agreement between methods doesn't show that they're right.", "quantities": [{"quantity": "the donor level, at which it stops being positive, in eV below the conduction-band bottom", "methods_and_checks": ["Each member is one guest atom in a supercell at one k-point, corrected for the cell's size, and usually by a larger cell in r²SCAN, which in narrow gaps has four. With VASP its structures were searched for in PBEsol and relaxed in r²SCAN, with rVV10 where that is named. The hybrids HSE06 and DD-RSH-CAM, in our DFT code, start mainly from those and from each other's, and r²SCAN's levels are set against HSE06's band edges, so the three aren't independent. Spin–orbit coupling is left out. Where an element has several sites, members may be on different ones. A value that isn't settled is left out, and the members' own records have further doubts. On 104 measured levels r²SCAN was 14% of the gap off on average, which passed our mark. It missed on 3d metals on a site and in Ge. On 105 measured levels HSE06 was 13% of the gap off on average, which passed our mark. It missed on 3d metals on a site, on interstitials and in Ge. On 98 measured levels DD-RSH-CAM was 16% of the gap off on average, which passed our mark. It missed on 3d metals on a site, on interstitials, in Ge, on single acceptors, on interstitial hydrogen and on 3d metals. The tests of the method as it's run here weren't blind: the calculation, and our rules for which values count, were refined after results on those cases had been seen, though nothing was fitted to them. In earlier blind tests against measurement, all three passed our mark on hydrogen and missed it on single donors, and r²SCAN passed it on 3d metals and missed it on single acceptors. A level in the gap is never negative, so the tally of signs says nothing here."], "members": [{"member": "ZnO (P6_3mc)", "note": "A hydrogen-like model gives it in each method.", "r²SCAN": 0.03, "HSE06": 0.03, "DD-RSH-CAM": 0.03}, {"member": "ZnInGaO4 (R3m)", "note": "A hydrogen-like model gives it in each method.", "r²SCAN": 0.03, "HSE06": 0.03, "DD-RSH-CAM": 0.03}, {"member": "ZnTe (F-43m)", "r²SCAN+rVV10": 0.74, "HSE06": 0.65, "DD-RSH-CAM": 0.95}, {"member": "ZnSe (F-43m)", "note": "It isn't settled in r²SCAN and HSE06.", "DD-RSH-CAM": 0.2}, {"member": "MgZn7Se8 (F-43m)", "note": "It isn't settled in r²SCAN and HSE06.", "DD-RSH-CAM": 0.12}, {"member": "Zn2SnO4 (P4_122)", "note": "A hydrogen-like model gives it in each method.", "r²SCAN": 0.03, "HSE06": 0.03, "DD-RSH-CAM": 0.03}, {"member": "MgZn3Se4 (P-43m)", "note": "It isn't settled in HSE06.", "r²SCAN": 0.09, "DD-RSH-CAM": 0.12}, {"member": "Zn4SeS3 (P-43m)", "r²SCAN": 0.51, "HSE06": 0.37, "DD-RSH-CAM": 0.58}, {"member": "MgZnSe2 (P-4m2)", "r²SCAN+rVV10": 0.33, "HSE06": 0.18, "DD-RSH-CAM": 0.36}, {"member": "MgZnO2 (Pmc2_1)", "note": "None is counted, though there may be one, in r²SCAN. It isn't settled in HSE06 and DD-RSH-CAM."}, {"member": "ZnS (F-43m)", "r²SCAN": 0.37, "HSE06": 0.29, "DD-RSH-CAM": 0.54}], "agreement": {"margin": 0.05, "all methods": {"on_each_member's_sign": {"agree": 5, "disagree": 0, "too_close_to_tell": 3}, "on_each_pair's_order": {"agree": 22, "disagree": 0, "too_close_to_tell": 4}}, "HSE06 against DD-RSH-CAM": {"on_each_member's_sign": {"agree": 4, "disagree": 0, "too_close_to_tell": 3}, "on_each_pair's_order": {"agree": 17, "disagree": 0, "too_close_to_tell": 4}, "mean_difference": -0.134, "mean_absolute_difference_as_percent_of_the_mean_size": 37.3, "mean_absolute_difference_in_changes_between_members_as_percent_of_their_mean_size": 36.8}, "r²SCAN against DD-RSH-CAM": {"on_each_member's_sign": {"agree": 3, "disagree": 0, "too_close_to_tell": 3}, "on_each_pair's_order": {"agree": 11, "disagree": 0, "too_close_to_tell": 4}, "mean_difference": -0.045, "mean_absolute_difference_as_percent_of_the_mean_size": 20.3, "mean_absolute_difference_in_changes_between_members_as_percent_of_their_mean_size": 24.9}, "r²SCAN+rVV10 against DD-RSH-CAM": {"on_each_member's_sign": {"agree": 2, "disagree": 0}, "on_each_pair's_order": {"agree": 1, "disagree": 0}, "mean_difference": -0.12, "mean_absolute_difference_as_percent_of_the_mean_size": 18.3, "mean_absolute_difference_in_changes_between_members_as_percent_of_their_mean_size": 30.5}}}, {"quantity": "the acceptor level, at which it turns negative, in eV above the valence-band top", "methods_and_checks": ["Each member is one guest atom in a supercell at one k-point, corrected for the cell's size, and usually by a larger cell in r²SCAN, which in narrow gaps has four. With VASP its structures were searched for in PBEsol and relaxed in r²SCAN, with rVV10 where that is named. The hybrids HSE06 and DD-RSH-CAM, in our DFT code, start mainly from those and from each other's, and r²SCAN's levels are set against HSE06's band edges, so the three aren't independent. Spin–orbit coupling is left out. Where an element has several sites, members may be on different ones. A value that isn't settled is left out, and the members' own records have further doubts. On 104 measured levels r²SCAN was 14% of the gap off on average, which passed our mark. It missed on 3d metals on a site and in Ge. On 105 measured levels HSE06 was 13% of the gap off on average, which passed our mark. It missed on 3d metals on a site, on interstitials and in Ge. On 98 measured levels DD-RSH-CAM was 16% of the gap off on average, which passed our mark. It missed on 3d metals on a site, on interstitials, in Ge, on single acceptors, on interstitial hydrogen and on 3d metals. The tests of the method as it's run here weren't blind: the calculation, and our rules for which values count, were refined after results on those cases had been seen, though nothing was fitted to them. In earlier blind tests against measurement, all three passed our mark on hydrogen and missed it on single donors, and r²SCAN passed it on 3d metals and missed it on single acceptors. A level in the gap is never negative, so the tally of signs says nothing here."], "members": [{"member": "ZnO (P6_3mc)", "note": "None is counted, though there may be one, in each method."}, {"member": "ZnInGaO4 (R3m)", "note": "None is counted, though there may be one, in each method."}, {"member": "ZnTe (F-43m)", "r²SCAN+rVV10": 2.08, "HSE06": 2.15, "DD-RSH-CAM": 2.4}, {"member": "ZnSe (F-43m)", "note": "None was found in DD-RSH-CAM. None is counted, though there may be one, in r²SCAN and HSE06."}, {"member": "MgZn7Se8 (F-43m)", "note": "None was found in DD-RSH-CAM. None is counted, though there may be one, in r²SCAN and HSE06."}, {"member": "Zn2SnO4 (P4_122)", "note": "None is counted, though there may be one, in each method."}, {"member": "MgZn3Se4 (P-43m)", "note": "None was found in r²SCAN and DD-RSH-CAM. None is counted, though there may be one, in HSE06."}, {"member": "Zn4SeS3 (P-43m)", "note": "None was found in r²SCAN and HSE06.", "DD-RSH-CAM": 3.5}, {"member": "MgZnSe2 (P-4m2)", "note": "None was found in r²SCAN+rVV10 and HSE06.", "DD-RSH-CAM": 3.58}, {"member": "MgZnO2 (Pmc2_1)", "note": "None is counted, though there may be one, in r²SCAN. It isn't settled in HSE06 and DD-RSH-CAM."}, {"member": "ZnS (F-43m)", "note": "None was found in each method."}]}, {"quantity": "formation energy from the elements at 0 K, with the Fermi level in mid-gap, in eV", "methods_and_checks": ["The guest comes from its element at 0 K, and any atom that it replaces returns to its own, so no compound limits their chemical potentials. The Fermi level is in the middle of HSE06's gap, and each method has its own lowest charge there. The elements have r²SCAN's structures and magnetic orders in each method, but for weak moments and moves worth under 0.05 eV, and any change that r²SCAN found in a larger supercell is added in each. Unless it's noted otherwise, the r²SCAN and rev-vdW-DF2 values are VASP's, shifted by our DFT code's difference from it on single points in r²SCAN. The HSE06 value comes from the same code and supercells as its levels, with no dispersion forces. The rev-vdW-DF2 value comes from single points in VASP on r²SCAN's structures and spins, at each charge within 0.5 eV of the lowest in r²SCAN. HSE06's and rev-vdW-DF2's formation energies haven't been checked against measurements."], "members": [{"member": "ZnO (P6_3mc)", "note": "HSE06's value rests on elemental Hf, and a hybrid is poorly suited to a metal with partly filled d bands.", "r²SCAN": -5.59, "HSE06": -5.47, "rev-vdW-DF2": -5.31}, {"member": "ZnInGaO4 (R3m)", "note": "HSE06's value rests on elemental Hf, and a hybrid is poorly suited to a metal with partly filled d bands.", "r²SCAN": -6.73, "HSE06": -6.63, "rev-vdW-DF2": -6.35}, {"member": "ZnTe (F-43m)", "note": "HSE06's value rests on elemental Hf, and a hybrid is poorly suited to a metal with partly filled d bands.", "r²SCAN+rVV10": 1.48, "HSE06": 1.65, "rev-vdW-DF2": 1.73}, {"member": "ZnSe (F-43m)", "note": "HSE06's value rests on elemental Hf, and a hybrid is poorly suited to a metal with partly filled d bands.", "r²SCAN": 0.06, "HSE06": 0.19, "rev-vdW-DF2": 0.23}, {"member": "MgZn7Se8 (F-43m)", "note": "HSE06's value rests on elemental Hf, and a hybrid is poorly suited to a metal with partly filled d bands.", "r²SCAN": -0.06, "HSE06": 0.11, "rev-vdW-DF2": 0.18}, {"member": "Zn2SnO4 (P4_122)", "note": "HSE06's value rests on elemental Hf, and a hybrid is poorly suited to a metal with partly filled d bands.", "r²SCAN": -6.48, "HSE06": -6.42, "rev-vdW-DF2": -6.16}, {"member": "MgZn3Se4 (P-43m)", "note": "HSE06's value rests on elemental Hf, and a hybrid is poorly suited to a metal with partly filled d bands.", "r²SCAN": -0.13, "HSE06": 0.0, "rev-vdW-DF2": 0.06}, {"member": "Zn4SeS3 (P-43m)", "note": "HSE06's value rests on elemental Hf, and a hybrid is poorly suited to a metal with partly filled d bands.", "r²SCAN": -0.05, "HSE06": 0.09, "rev-vdW-DF2": 0.15}, {"member": "MgZnSe2 (P-4m2)", "note": "HSE06's value rests on elemental Hf, and a hybrid is poorly suited to a metal with partly filled d bands.", "r²SCAN+rVV10": -0.12, "HSE06": 0.01, "rev-vdW-DF2": 0.07}, {"member": "MgZnO2 (Pmc2_1)", "note": "HSE06's value rests on elemental Hf, and a hybrid is poorly suited to a metal with partly filled d bands.", "r²SCAN": -5.12, "HSE06": -5.0, "rev-vdW-DF2": -4.85}, {"member": "ZnS (F-43m)", "note": "HSE06's value rests on elemental Hf, and a hybrid is poorly suited to a metal with partly filled d bands.", "r²SCAN": 0.0, "HSE06": 0.14, "rev-vdW-DF2": 0.22}], "agreement": {"margin": 0.1, "all methods": {"on_each_member's_sign": {"agree": 5, "disagree": 0, "too_close_to_tell": 6}, "on_each_pair's_order": {"agree": 44, "disagree": 0, "too_close_to_tell": 11}}, "rev-vdW-DF2 against HSE06": {"on_each_member's_sign": {"agree": 8, "disagree": 0, "too_close_to_tell": 3}, "on_each_pair's_order": {"agree": 45, "disagree": 0, "too_close_to_tell": 10}, "mean_difference": 0.118, "mean_absolute_difference_as_percent_of_the_mean_size": 5.1, "mean_absolute_difference_in_changes_between_members_as_percent_of_their_mean_size": 2.6}, "r²SCAN against HSE06": {"on_each_member's_sign": {"agree": 4, "disagree": 0, "too_close_to_tell": 5}, "on_each_pair's_order": {"agree": 28, "disagree": 0, "too_close_to_tell": 8}, "mean_difference": -0.123, "mean_absolute_difference_as_percent_of_the_mean_size": 4.6, "mean_absolute_difference_in_changes_between_members_as_percent_of_their_mean_size": 1.0}, "r²SCAN+rVV10 against HSE06": {"on_each_member's_sign": {"agree": 1, "disagree": 0, "too_close_to_tell": 1}, "on_each_pair's_order": {"agree": 1, "disagree": 0}, "mean_difference": -0.15, "mean_absolute_difference_as_percent_of_the_mean_size": 18.1, "mean_absolute_difference_in_changes_between_members_as_percent_of_their_mean_size": 2.4}}}]}